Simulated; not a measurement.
{"formula": "SrAl2Si2", "space_group": "P6_3/mmc", "property": "relaxed structure and formation energy", "method": {"name": "r²SCAN", "program": "dft", "known_error": "On alloys and other crystals with few anions or none in our tests, it missed measured formation enthalpies by 0.05 eV per atom and volumes by 1.5% on average. Its competing phases and elements may have used any of our builds. Put on one zero, their energies agreed within 0.13 meV per atom in nine of ten, but about one magnetic run in fifty ended in another state."}, "notes": ["A learned potential took the relaxation's first steps, and DFT finished it. No distortion of lower symmetry was looked for, except any that an order of spins or orbitals brings, so the crystal may be unstable against one.", "The hull is built from a list of measured and predicted phases of these elements, in the same method. Most of those were relaxed by a learned potential and then loosely by DFT, which in a few left the potential's cell as it was.", "The formation energy is relative to fcc Sr (ferromagnetic in r²SCAN, unlike the real metal; the moments lower that metal by about 8 meV per Sr atom), fcc Al and diamond Si."], "caution": "Some of these results are doubtful; see the notes after them.", "structure": {"cell": {"a": 4.187, "c": 14.917}, "sites": [["Sr", "2b", 0, 0, 0.25], ["Al", "4f", "1/3", "2/3", 0.0624], ["Si", "4f", "1/3", "2/3", 0.6105]], "relaxed_in": "r²SCAN", "before_relaxation": {"source": "a calculated one from the Alexandria database", "space_group": "P6_3/mmc", "cell": {"a": 4.214, "c": 14.795}, "sites": [["Sr", "2b", 0, 0, 0.25], ["Al", "4f", "1/3", "2/3", 0.0639], ["Si", "4f", "1/3", "2/3", 0.611]]}}, "values": {"formation_energy_eV_per_atom": -0.335, "energy_above_hull_meV_per_atom": 22, "cohesive_energy_eV_per_atom": 4.0, "band_gap_eV": 0.0, "states_at_fermi_level_per_eV_per_atom": 0.11, "unenhanced_sommerfeld_coefficient_mJ_per_K2_per_mol_of_atoms": 0.26, "density_g_per_cm3": 2.9, "volume_Å3_per_atom": 22.64, "magnetic_order": "none", "dimensions_of_bonding": 3, "is_polar": false, "nearest_neighbours_Å": {"Al–Si": 2.52, "Sr–Si": 3.19}, "neighbours": {"Sr": "6 Si at 3.19 Å and 6 Al at 3.70 Å", "Al": "4 Si (3 at 2.52 and 1 at 2.58 Å), 3 Al at 3.05 Å and 3 Sr at 3.70 Å", "Si": "4 Al (3 at 2.52 and 1 at 2.58 Å) and 3 Sr at 3.19 Å"}, "lowest_mixture_of_other_formulas": [{"formula": "SrAlSi2", "space_group": "P-3m1", "share_of_atoms": 0.8, "formation_energy_eV_per_atom": -0.369, "structure_is_from": "Alexandria"}, {"formula": "Al", "share_of_atoms": 0.2}], "energy_above_that_mixture_meV_per_atom": -40}, "notes_on_the_results": {"notes": ["The states at the Fermi level are averaged over about 0.1 eV. Its bands overlap so little that this average may be what gives it most of them, so they and the Sommerfeld coefficient are only rough.", "The crystal lies 22 meV per atom above another structure of this formula, one from the Materials Project in space group P-3m1. That structure has a formation energy of −0.357 eV per atom and 22.6 Å³ per atom, and is listed with 5 atoms in its primitive cell. On its own mesh of k-points, that structure's gap is zero in r²SCAN. The Materials Project or the COD lists a sample in that space group.", "No moments survive from a start with parallel spins.", "It has no gap, as the valence and conduction bands overlap, by at least 0.15 eV.", "Its bands, in r²SCAN, touch or overlap only slightly, and that functional can close a real gap."]}, "run_times": {"relaxation_and_ground_state": ["The learned potential PET-MAD, first guess at the structure, which DFT may not use (10 atoms): 13 s on 4 vCPUs (Intel Xeon).", "r²SCAN single point, 4 runs (10 atoms): from 8 s (72 k-points, spin-polarised) to 18 s (576 k-points) on 4 vCPUs, summing to 50 s.", "r²SCAN relaxation (10 atoms, 243 k-points, 5 steps): 6 s on 16 vCPUs (AMD EPYC).", "r²SCAN single point with band energies, 2 runs (10 atoms, 300 k-points): 6 s (bands at 258 k-points) and 8 s (bands at 108 k-points) on 16 vCPUs.", "r²SCAN single point with band energies (10 atoms, 300 k-points, bands at 16 k-points): 15 s on 4 vCPUs (Intel Xeon).", "Together these used 11 vCPU-minutes."]}}